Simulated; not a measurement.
{"formula": "Sc3IrAl3Si2", "space_group": "P-62m", "property": "plasma frequency and Fermi velocity", "method": {"name": "r²SCAN", "program": "The DFT code and BoltzTraP2 26.3.1", "known_error": "In our tests on 28 metals, its plasma frequencies missed the measured ones by 13% in the median and were mostly too high, most of all in the magnets Fe and FeSn, at 1.7 and 2.6 times the measured."}, "notes": ["BoltzTraP2 interpolated the bands from 126 irreducible k-points. The sums over the Fermi surface are at 300 K, without spin–orbit coupling. The plasma frequency is Drude's, unscreened. All electrons are taken to have one mean free path λ, which isn't calculated. Correlations that make electrons heavier are left out."], "structure": {"cell": {"a": 6.604, "c": 4.063}, "sites": [["Sc", "3f", 0.4179, 0, 0], ["Ir", "1a", 0, 0, 0], ["Al", "3g", 0.7608, 0, 0.5], ["Si", "2d", "1/3", "2/3", 0.5]], "relaxed_in": "r²SCAN", "starting_structure": "a calculated one from the Alexandria database"}, "values": {"plasma_frequency_eV": 2.83, "rms_fermi_velocity_1e5_m_per_s": 4.36, "resistivity_times_mean_free_path_1e-16_ohm_m2": 28.3, "lowest_plasma_frequency_eV": 2.76, "highest_plasma_frequency_eV": 2.96, "resistivity_times_mean_free_path_along_best_axis_1e-16_ohm_m2": 21.6, "resistivity_times_mean_free_path_along_worst_axis_1e-16_ohm_m2": 33.5}, "ground_state": {"method": "r²SCAN", "program": "dft", "energy_above_hull_meV_per_atom": 0, "magnetic_order": "none"}, "notes_on_the_results": {"notes": ["The plasma frequency is 2.76 eV in the ab plane and 2.96 along c, with a root mean square of 2.83. On their own k-mesh, these sums have 0.28 states per eV and atom at the Fermi level.", "The resistivity times λ is 33.5 × 10⁻¹⁶ Ω m² in the ab plane and 21.6 along c, with a harmonic mean of 28.3."]}, "run_times": {"this_property": ["r²SCAN single point with band energies, 2 runs (9 atoms, 360 k-points): 25 s (bands at 56 k-points) and 31 s (bands at 126 k-points) on 4 vCPUs (AMD EPYC).", "r²SCAN single point with band energies (9 atoms, 360 k-points, bands at 320 k-points): 16 s on 16 vCPUs (AMD EPYC).", "BoltzTraP2, band interpolation and Boltzmann transport, 2 runs (9 atoms): 5 s (5 bands, 56 irreducible k-points) and 5 s (6 bands, 126 irreducible k-points) on 4 vCPUs (AMD EPYC).", "Together these used 8.7 vCPU-minutes."]}}